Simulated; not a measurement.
{"formula": "Ca5LaTl6", "space_group": "Cmmm", "property": "electric field gradients and quadrupole couplings", "method": {"name": "r²SCAN", "program": "dft", "known_error": "In our tests on 74 crystals, 83 quadrupole couplings of various elements lay typically 10% from the measured ones, and within 25% four times in five, though small ones can be far off."}, "notes": ["The gradients are for atoms at rest. Vzz is the tensor's principal value of largest size. A coupling is the size of eQVzz/h, for the isotope's tabulated quadrupole moment Q (Stone, IAEA, INDC(NDS)-0833, 2021). A site's number counts its element's sites in the structure's order.", "Spin–orbit coupling is left out, which can move the gradients at and beside Tl. In our tests it moved some heavy elements' by next to nothing, and Bi's in Bi₂Se₃ by over half.", "We haven't compared a gradient at Tl1 and Tl2 with measurement, so the known error doesn't cover it."], "caution": "Some of these results are doubtful; see the notes after them.", "structure": {"cell": {"a": 5.491, "b": 16.494, "c": 7.738}, "sites": [["Ca", "2a", 0, 0, 0], ["Ca", "4i", 0, 0.3343, 0], ["Ca", "4j", 0, 0.3299, 0.5], ["La", "2d", 0, 0, 0.5], ["Tl", "4l", 0, 0.5, 0.2431], ["Tl", "8n", 0, 0.1679, 0.2423]], "relaxed_in": "r²SCAN", "starting_structure": "a calculated one from the Alexandria database"}, "values": {"sites": {"Ca1": {"Vzz_1e21_V_per_m2": 0.38, "asymmetry": 0.67, "isotope": "43Ca", "quadrupole_coupling_size_MHz": 0.376, "highest_NQR_line_MHz": 0.077}, "Ca2": {"Vzz_1e21_V_per_m2": 0.35, "asymmetry": 0.51, "isotope": "43Ca", "quadrupole_coupling_size_MHz": 0.349, "highest_NQR_line_MHz": 0.073}, "Ca3": {"Vzz_1e21_V_per_m2": 0.13, "asymmetry": 0.46, "isotope": "43Ca", "quadrupole_coupling_size_MHz": 0.125, "highest_NQR_line_MHz": 0.026}, "La": {"Vzz_1e21_V_per_m2": -1.65, "asymmetry": 0.74, "Vzz_axis": "along c", "isotope": "139La", "quadrupole_coupling_size_MHz": 8.21, "highest_NQR_line_MHz": 1.66}, "Tl1": {"Vzz_1e21_V_per_m2": -6.07, "asymmetry": 0.88}, "Tl2": {"Vzz_1e21_V_per_m2": -3.82, "asymmetry": 0.04}}}, "ground_state": {"method": "r²SCAN", "program": "dft", "energy_above_hull_meV_per_atom": 0, "magnetic_order": "none"}, "notes_on_the_results": {"notes": ["At La, a coarser mesh of k-points changes the gradient by 8%.", "At Ca1, Ca2, Ca3, Tl1 and Tl2, a coarser mesh of k-points may change the gradient by up to a quarter, or by 0.04 × 10²¹ V/m² where it is small.", "Where the asymmetry is near 1, Vzz's sign and axis say little."]}, "run_times": {"this_property": ["r²SCAN single point with electric field gradients, 2 runs (12 atoms): 12 s (270 k-points) and 22 s (540 k-points) on 16 vCPUs (Intel Xeon)."]}}